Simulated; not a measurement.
{"formula": "InP4N7", "space_group": "Pmn2_1", "property": "dielectric response", "method": {"name": "r²SCAN perturbation theory, at 0 K", "program": "dft", "known_error": "In our tests against measurements, in r²SCAN, electronic permittivities of main-group and closed-shell compounds were typically 4% too high (65 crystals), and static ones under 20 were 4% off (85, mostly measured at room temperature)."}, "notes": ["The indices and the reflectance, at normal incidence, hold well below the gap and above the vibrations, and the polarisability is by Clausius and Mossotti's relation. A single permittivity is a mean over directions, and the single index and the reflectance follow from the mean electronic permittivity. The principal indices are listed lowest first, and the birefringence is their spread.", "Tensors have x along a and y in the plane of a and b, and a Born tensor is that of the atom at its site's listed position, with a row for each direction of the field. An element's sites are numbered in the structure's order.", "The listed frequencies are harmonic, at Γ and transverse, with each degenerate set given once. Stability away from Γ wasn't calculated.", "The static permittivity is for a cell that keeps its shape, so it leaves out any part from a piezoelectric strain.", "The remaining notes are on the crystal's structure and ground state.", "The gap in r²SCAN is typically 20 to 30% too narrow, by our tests."], "caution": "Some of these results are doubtful; see the notes after them.", "values": {"static_permittivity": 16.3, "electronic_permittivity": 4.9, "ionic_permittivity": 11.4, "refractive_index": 2.21, "principal_refractive_indices": [2.192, 2.207, 2.245], "birefringence": 0.053, "reflectance_below_the_gap": 0.143, "electronic_polarisability_Å3_per_formula_unit": 19.2, "static_permittivity_tensor": [[11.5, 0, 0], [0, 22.3, 0], [0, 0, 15.1]], "electronic_permittivity_tensor": [[5.04, 0, 0], [0, 4.87, 0], [0, 0, 4.8]], "born_charges_e": [{"site": "In", "mean": 2.23, "tensor": [[2.12, 0, 0], [0, 2.48, 0.26], [0, 0.31, 2.09]]}, {"site": "P1", "mean": 4.29, "tensor": [[4.48, -0.33, 0.5], [0, 4.41, 0.43], [-0.05, 0.06, 3.99]]}, {"site": "P2", "mean": 3.97, "tensor": [[4.23, -0.44, -0.07], [-0.53, 3.86, 0.18], [0.25, 0.12, 3.83]]}, {"site": "N1", "mean": -2.73, "tensor": [[-4.27, 0, 0], [0, -2.03, 0.35], [0, 0.37, -1.88]]}, {"site": "N2", "mean": -2.63, "tensor": [[-2.71, 0.08, -0.72], [-0.1, -2.16, -0.74], [-0.6, -0.57, -3.03]]}, {"site": "N3", "mean": -2.82, "tensor": [[-2.91, 1.01, -0.25], [1.11, -3.62, -0.31], [-0.09, -0.25, -1.95]]}, {"site": "N4", "mean": -2.56, "tensor": [[-2.02, -0.45, 0.5], [-0.58, -2.72, -0.42], [0.56, -0.15, -2.94]]}], "infrared_active_frequencies_cm-1": [43, 48, 69, 77, 97, 123, 173, 199, 222, 222, 249, 256, 298, 322, 390, 395, 417, 433, 439, 448, 449, 468, 476, 485, 493, 504, 508, 538, 555, 634, 643, 711, 731, 743, 763, 770, 792, 826, 846, 858, 865, 868, 882, 886, 918, 1156, 1184, 1199, 1200, 1236, 1273, 1323], "permittivity_that_each_adds": [1.05, 3.22, 1.04, 1.1, 0.8, 0.07, 0.0, 0.09, 0.09, 0.07, 0.01, 0.0, 0.07, 0.04, 0.0, 0.05, 0.0, 0.12, 0.0, 0.14, 0.1, 0.65, 0.25, 0.02, 0.2, 0.11, 0.05, 0.05, 0.0, 0.02, 0.1, 0.01, 0.1, 0.0, 0.1, 0.35, 0.04, 0.05, 0.02, 0.06, 0.0, 0.14, 0.17, 0.08, 0.14, 0.32, 0.08, 0.0, 0.11, 0.02, 0.02, 0.04], "other_optical_frequencies_cm-1": [92, 125, 198, 284, 343, 372, 413, 463, 473, 590, 721, 794, 858, 885, 1179, 1217, 1256], "highest_polar_longitudinal_frequency_cm-1": 1358}, "structure": {"cell": {"a": 12.233, "b": 4.982, "c": 4.672}, "sites": [["In", "2a", 0, 0.1729, 0], ["P", "4b", 0.119, 0.673, 0.4816], ["P", "4b", 0.2477, 0.8212, 0.9547], ["N", "2a", 0, 0.7485, 0.3692], ["N", "4b", 0.1345, 0.7532, 0.8101], ["N", "4b", 0.1511, 0.3699, 0.4084], ["N", "4b", 0.2133, 0.8794, 0.3066]], "relaxed_in": "r²SCAN", "starting_structure": "a calculated one from the Alexandria database"}, "ground_state": {"method": "r²SCAN", "program": "dft", "energy_above_hull_meV_per_atom": 61, "magnetic_order": "none"}, "notes_on_the_results": {"notes": ["The k-mesh may be coarse for the vibrations. It wasn't refined further, since a small error in their forces would change the static permittivity by under 4%.", "Of the 11.4 that the ions add to the mean permittivity, 3.22 comes from the vibration at 48 cm⁻¹ (kinetic energy 83% In), 1.10 from that at 77 cm⁻¹ (70% In, 16% P and 14% N) and 1.05 from that at 43 cm⁻¹ (95% In). The polar vibrations' mean frequency, weighted by what each adds and taken over inverse squares, is 68 cm⁻¹.", "The lowest optical vibration's kinetic energy is 95% In, and the highest one's 75% N and 25% P."]}, "run_times": {"this_property": ["r²SCAN DFPT Γ-point phonons, permittivity and Born charges with their ground state (24 atoms, 32 k-points, further k-points of its own for the field's response): 48 s on 16 vCPUs (AMD EPYC)."]}}